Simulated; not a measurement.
{"formula": "Mn3In2O8", "space_group": "P-1", "property": "orbital make-up of the electronic states", "method": {"name": "r²SCAN+U (U = 1.7 eV on Mn), with Löwdin's projections of the states", "program": "our DFT code", "known_error": "In our tests on eleven compounds of Cr to Ni, VASP's U, which acts on other orbitals than our DFT code's, gave the d states 1 to 9 points more of the valence edge, in one made the lowest empty state another band's, and moved the d states' centre up by up to 0.4 eV and the anion's p down by up to 0.6 in the five where those were compared, while another choice of orbitals often changes a share by 10 to 60% of itself."}, "notes": ["Our DFT code projects the states on free atoms' orbitals, made orthogonal by Löwdin's method, and our own script averages over energy, so counts and shares are approximate.", "A shell's centre is the mean energy of the middle 80% of its filled states, over all its element's atoms, and its marks are the means around their 10% and 90% points. Its count includes its share of the bonds, so a formally empty shell has one too.", "What a shell has below the lowest energy that is counted, as in the 2s bands of N, O and F, is left out, so its count can be short.", "Energies are from the Fermi level, and states are counted down to −12 eV, or −17 for In 5s. A shell may have gaps between its marks, so its centre is a mean and needn't be a level. Weight in a distant band can pull a mark far out, and the centre too.", "The U lowers the filled states of the shell that it acts on and raises the empty ones, so these figures depend on its size.", "Densities of states are of both spins, and are converged to about 5%, except beside narrow peaks and in dips. Those at the Fermi level are averaged over about 0.1 eV, so beside a steep edge they take in its tail.", "The rest of the states lies in shells that aren't named, such as most elements' outer s, or in no orbital, as between the atoms. Most metals' empty p shells aren't projected on, so their neighbours' counts and shares take in part of that weight.", "These states are calculated without spin–orbit coupling, which would split In 5p.", "The remaining notes are on the crystal's structure and ground state.", "r²SCAN+U can choose the wrong magnetic order, or give one to a crystal that really has none.", "With a U, an order of the d orbitals can distort a crystal far more than it really does."], "caution": "The crystal's structure or ground state is in some doubt; see the notes after the results.", "values": {"filled_shells": {"Mn 3d": {"electrons_per_atom": 4.9, "centre_eV": -4.81, "lower_mark_eV": -7.0, "upper_mark_eV": -2.1}, "In 5s": {"electrons_per_atom": 0.5, "centre_eV": -6.74, "lower_mark_eV": -8.1, "upper_mark_eV": -3.8}, "In 5p": {"electrons_per_atom": 0.7, "centre_eV": -5.26, "lower_mark_eV": -7.0, "upper_mark_eV": -2.9}, "O 2p": {"electrons_per_atom": 5.0, "centre_eV": -4.41, "lower_mark_eV": -6.9, "upper_mark_eV": -2.3}}, "states_at_the_fermi_level_per_eV_per_atom": 0.21, "mean_states_per_eV_per_atom_in_ranges_from_the_fermi_level": {"−1.5 to 0 eV": 0.1, "−0.3 to 0 eV": 0.22, "0 to 0.3 eV": 0.13, "0 to 1.5 eV": 0.2}, "shares_at_the_fermi_level_percent": {"Mn 3d": 48, "O 2p": 43, "In 5s": 1, "In 5p": 1, "the rest": 6}, "states_at_the_fermi_level_per_eV_per_atom_of_its_element": {"Mn 3d": 0.44, "In 5s": 0.02, "In 5p": 0.019, "O 2p": 0.15}}, "structure": {"cell": {"a": 4.944, "b": 5.998, "c": 6.004, "alpha": 117.53, "beta": 91.83, "gamma": 106.84}, "sites": [["Mn", "1a", 0, 0, 0], ["Mn", "2i", 0.4992, 0.996, 0.7397], ["In", "2i", 0.1569, 0.4433, 0.7237], ["O", "2i", 0.1081, 0.7658, 0.1042], ["O", "2i", 0.1199, 0.7589, 0.6443], ["O", "2i", 0.4059, 0.203, 0.0974], ["O", "2i", 0.413, 0.2024, 0.6011]], "relaxed_in": "r²SCAN+U (U = 1.7 eV on Mn)", "starting_structure": "a calculated one from the Alexandria database"}, "ground_state": {"method": "r²SCAN+U", "program": "our DFT code", "energy_above_hull_meV_per_atom": 59, "magnetic_order": "ferrimagnetic", "kind_of_order_is_decided_in_this_method": false}, "notes_on_the_results": {"notes": ["Within 1.5 eV of the Fermi level the density of states, per eV and atom and averaged over about 0.1 eV, is highest (0.40) at +0.95 eV. It stays above half of that from +0.78 to +1.43 eV. Unaveraged, it is under 0.002, as in a gap or a very light band, from about −1.72 to −0.97 eV.", "The remaining notes are on the crystal's structure and ground state.", "Started from a learned potential's guess instead, DFT relaxes the crystal into another form, with space group C2/m and 12.04 Å³ per atom, which is 18 meV per atom lower, and which the energy above the hull doesn't count.", "The magnetic order is undecided, since the lowest states are too close to rank with confidence.", "The electrons with a U may settle in several states, and this is the lowest that a search found in this cell.", "The crystal comes out as a metal with its U, which suits insulators: a U favours moments, and an order of charges or orbitals that would open a gap can be missed.", "Another order lies too close to the ground state for the kind of order to be decided.", "r²SCAN+U can leave a compound of trivalent Mn without a gap, and in another magnetic order, where the real one is an insulating antiferromagnet.", "The search for its ground state included starts in which octahedra of Mn had been given a Jahn–Teller distortion. Other distortions weren't searched for, so the crystal may be unstable against one.", "Its competing phases had fewer starts in their searches, so one with Mn may have a lower state too, which would raise the energy above the hull."]}, "run_times": {"this_property": ["Our DFT code, r²SCAN+U single point with density of states (13 atoms, 392 k-points, 2,366-point k-mesh for the density of states, spin-polarised): 3.4 min on 16 vCPUs (Intel Xeon)."]}}